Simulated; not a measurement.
{"formula": "MnPt3Cu", "space_group": "Cmcm", "property": "orbital make-up of the electronic states", "method": {"name": "r²SCAN, with Löwdin's projections of the states", "program": "our DFT code", "known_error": "In our tests on 61 crystals, our DFT code and VASP agreed within 0.05 eV on a centre and 1 point on a share nine times in ten, but another choice of orbitals often changes a share by 10 to 60% of itself, and typically moves a centre by 0.1 eV, or by 0.3 for an early metal's d and 0.7 for a metal's p."}, "notes": ["Our DFT code projects the states on free atoms' orbitals, made orthogonal by Löwdin's method, and our own script averages over energy, so counts and shares are approximate.", "A shell's centre is the mean energy of the middle 80% of its filled states, over all its element's atoms, and its marks are the means around their 10% and 90% points. Its count includes its share of the bonds, so a formally empty shell has one too.", "Energies are from the Fermi level, and states are counted down to −12 eV. A shell may have gaps between its marks, so its centre is a mean and needn't be a level. Weight in a distant band can pull a mark far out, and the centre too.", "Densities of states are of both spins, and are converged to about 5%, except beside narrow peaks and in dips. Those at the Fermi level are averaged over about 0.1 eV, so beside a steep edge they take in its tail.", "The rest of the states lies in shells that aren't named, such as most elements' outer s, or in no orbital, as between the atoms. Most metals' empty p shells aren't projected on, so their neighbours' counts and shares take in part of that weight.", "These states are calculated without spin–orbit coupling, which would split Pt 5d.", "The remaining notes are on the crystal's structure and ground state.", "r²SCAN can give a metal moments that are too large, or that the real one lacks, and can choose the wrong order."], "caution": "The crystal's structure or ground state is in some doubt; see the notes after the results.", "values": {"filled_shells": {"Mn 3d": {"electrons_per_atom": 5.5, "centre_eV": -2.94, "lower_mark_eV": -5.2, "upper_mark_eV": -1.0}, "Pt 5d": {"electrons_per_atom": 9.1, "centre_eV": -3.27, "lower_mark_eV": -5.7, "upper_mark_eV": -0.8}, "Cu 3d": {"electrons_per_atom": 9.7, "centre_eV": -2.47, "lower_mark_eV": -4.3, "upper_mark_eV": -1.1}}, "states_at_the_fermi_level_per_eV_per_atom": 0.48, "mean_states_per_eV_per_atom_in_ranges_from_the_fermi_level": {"−1.5 to 0 eV": 1.23, "−0.3 to 0 eV": 0.69, "0 to 0.3 eV": 0.41, "0 to 1.5 eV": 0.35}, "shares_at_the_fermi_level_percent": {"Pt 5d": 59, "Mn 3d": 12, "Cu 3d": 8, "the rest": 21}, "states_at_the_fermi_level_per_eV_per_atom_of_its_element": {"Mn 3d": 0.29, "Pt 5d": 0.47, "Cu 3d": 0.19}}, "structure": {"cell": {"a": 3.909, "b": 18.75, "c": 3.899}, "sites": [["Mn", "4c", 0, 0.1519, 0.25], ["Pt", "4c", 0, 0.5544, 0.25], ["Pt", "4c", 0, 0.7499, 0.25], ["Pt", "4c", 0, 0.9442, 0.25], ["Cu", "4c", 0, 0.3484, 0.25]], "relaxed_in": "r²SCAN", "starting_structure": "a calculated one from the Alexandria database"}, "ground_state": {"method": "r²SCAN", "program": "our DFT code", "energy_above_hull_meV_per_atom": 32, "magnetic_order": "antiferromagnetic"}, "notes_on_the_results": {"notes": ["Within 1.5 eV of the Fermi level the density of states, per eV and atom and averaged over about 0.1 eV, is highest (1.67) at the lower end of that range. Within 1.5 eV of the Fermi level it is lowest (0.29) at +1.25 eV.", "The remaining notes are on the crystal's structure and ground state.", "A non-collinear magnetic order, of which none was calculated, is likely to be lower."]}, "run_times": {"this_property": ["Our DFT code, r²SCAN single point with density of states (20 atoms, 180 k-points, 1,071-point k-mesh for the density of states, spin-polarised): 2.0 min on 16 vCPUs (AMD EPYC)."]}}